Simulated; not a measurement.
{"formula": "Ti4SnSb2", "space_group": "I-42d", "property": "Mössbauer parameters", "of": {"nucleus": "119Sn"}, "method": {"name": "r²SCAN", "program": "dft", "known_error": "In our tests its isomer shifts missed 27 measured ones by 0.12 mm/s on average, and its splittings were typically a quarter off, and too large for tin(II)."}, "notes": ["The parameters are for atoms at rest. Velocities are for the γ ray of 23.87 keV. The splitting has the sign of eQVzz, for the excited level's tabulated quadrupole moment Q of −132 mb (Stone, IAEA, INDC(NDS)-0833, 2021).", "The hyperfine field rests on the calculated magnetic order, leaves out its orbital and dipolar parts, and isn't given as a value. At Sb in Pd₂MnSb it was 15% too large (Phys. Rev. C 13, OSTI 7362589).", "The isomer shift is against CaSnO₃ or SnO₂, from the density at the nucleus by a straight line that is fitted to the measured shifts of 27 sites. How well it ranks similar crystals hasn't been tested.", "Spin–orbit coupling is left out, which can move the gradients at and beside Sn and Sb. In our tests it moved some heavy elements' by next to nothing, and Bi's in Bi₂Se₃ by over half.", "The gradients are those of the magnetic state, whose order, uneven filling of the orbitals or slight distortion can give a site a gradient or an asymmetry that the structure's symmetry forbids."], "caution": "The crystal's structure or ground state is in some doubt; see the notes after the results.", "structure": {"cell": {"a": 8.211, "c": 8.195}, "sites": [["Ti", "16e", 0.0812, 0.1674, 0.2963], ["Sn", "4a", 0, 0, 0], ["Sb", "8d", 0.3723, 0.25, 0.125]], "relaxed_in": "r²SCAN", "starting_structure": "a calculated one from the Alexandria database"}, "values": {"sites": {"Sn": {"isomer_shift_mm_per_s": 1.79, "quadrupole_splitting_mm_per_s": -0.02, "Vzz_1e21_V_per_m2": 0.29, "asymmetry": 0, "Vzz_axis": "along c", "contact_hyperfine_field_T": null}}}, "ground_state": {"method": "r²SCAN", "program": "dft", "energy_above_hull_meV_per_atom": 44, "magnetic_order": "antiferromagnetic", "kind_of_order_is_decided_in_this_method": false}, "notes_on_the_results": {"notes": ["At Sn the calculation gives a contact hyperfine field of zero.", "By Löwdin's projections, Sn's valence shell holds 1.44 s and 3.30 p electrons, of which the p orbital along the axis of Vzz holds 1.10 electrons, and the two across it 1.10 each on average. These counts move charge from anions to cations, so they compare only between sites with like neighbours, and to about 0.03 electron. In our tests an imbalance of under 0.2 electron followed the gradient poorly. In a few test crystals an s electron was worth about +3.6 mm/s of shift, and a p electron −0.4.", "The remaining notes are on the crystal's structure and ground state.", "The magnetic order is undecided, since the lowest states are too close to rank with confidence. Only some starts reach its moments, and DFT often gives such a metal moments that the real one lacks, so this one's may not be real."]}, "run_times": {"this_property": ["r²SCAN single point with electric field gradients, 2 runs (14 atoms, spin-polarised): 61 s (7×7×7 k-mesh) and 2.1 min (9×9×9 k-mesh) on 16 vCPUs (AMD EPYC).", "r²SCAN single point (14 atoms, 7×7×7 k-mesh, spin-polarised): 72 s on 16 vCPUs (AMD EPYC).", "Together these used 70 vCPU-minutes."]}}